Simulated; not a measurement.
{"formula": "BaPd2Au", "space_group": "R-3m", "property": "electric field gradients and quadrupole couplings", "method": {"name": "r²SCAN", "program": "our DFT code", "known_error": "These runs use's own PAW data, which differ from the ground state's."}, "notes": ["The gradients are for atoms at rest. Vzz is the tensor's principal value of largest size. A coupling is the size of eQVzz/h, for the isotope's tabulated quadrupole moment Q (Stone, IAEA, INDC(NDS)-0833, 2021). A site's number counts its element's sites in the structure's order.", "Spin–orbit coupling is left out, which can move the gradients at and beside Au. In our tests it moved some heavy elements' by next to nothing, and Bi's in Bi₂Se₃ by over half."], "caution": "Some of these results are doubtful; see the notes after them.", "structure": {"cell": {"a": 5.714, "c": 27.1}, "sites": [["Ba", "3a", 0, 0, 0], ["Ba", "6c", 0, 0, 0.1371], ["Pd", "18h", 0.166, 0.834, 0.2506], ["Au", "3b", 0, 0, 0.5], ["Au", "6c", 0, 0, 0.3327]], "relaxed_in": "r²SCAN", "starting_structure": "a guess, made by putting other elements into another crystal's structure, and relaxing or resizing it with learned potentials"}, "values": {"sites": {"Ba1": {"Vzz_1e21_V_per_m2": 16.5, "asymmetry": 0.0, "isotope": "137Ba", "quadrupole_coupling_size_MHz": 94.1, "highest_NQR_line_MHz": 47.0}, "Ba2": {"Vzz_1e21_V_per_m2": 3.18, "asymmetry": 0.0, "isotope": "137Ba", "quadrupole_coupling_size_MHz": 18.2, "highest_NQR_line_MHz": 9.08}, "Pd": {"Vzz_1e21_V_per_m2": -11.1, "asymmetry": 0.52, "isotope": "105Pd", "quadrupole_coupling_size_MHz": 177, "highest_NQR_line_MHz": 50.6}, "Au1": {"Vzz_1e21_V_per_m2": -37.7, "asymmetry": 0.0, "Vzz_axis": "along c", "isotope": "197Au", "quadrupole_coupling_size_MHz": 499, "highest_NQR_line_MHz": 249}, "Au2": {"Vzz_1e21_V_per_m2": -28.8, "asymmetry": 0.0, "Vzz_axis": "along c", "isotope": "197Au", "quadrupole_coupling_size_MHz": 381, "highest_NQR_line_MHz": 191}}}, "ground_state": {"method": "r²SCAN", "program": "our DFT code", "energy_above_hull_meV_per_atom": 0, "magnetic_order": "none"}, "notes_on_the_results": {"notes": ["By Löwdin's projections in our DFT code, Au1's d orbitals hold 9.66 electrons, and dxy + dx²−y² − (dxz + dyz)/2 − dz² is +0.03, with z along the axis of Vzz; Au2's d orbitals hold 9.71 electrons, and dxy + dx²−y² − (dxz + dyz)/2 − dz² is +0.04, with z along the axis of Vzz. These counts move charge from anions to cations, so they compare only between sites with like neighbours, and to about 0.03 electron. A positive imbalance makes Vzz more positive, but uneven p orbitals, which aren't counted, often outweigh it.", "The gradient at Pd is what is left of large parts that cancel. In our repeats of gradients over 0.3 × 10²¹ V/m² that passed our other checks, our DFT code's and VASP's sizes differed by over a quarter at 3 of 36 sites of Pd.", "The gradient at Au1 and Au2 is less sure than the known error says. Those of linear gold(I) were 11 to 38% too small, and those of square-planar gold(III) up to 1.9 mm/s off, most of all where the measured one is near zero.", "At Ba1, Ba2 and Pd, a coarser mesh of k-points may change the gradient by up to a quarter, or by 0.04 × 10²¹ V/m² where it is small."]}, "run_times": {"this_property": ["Our DFT code, r²SCAN single point with electric field gradients (12 atoms, 864 k-points): 76 s on 4 vCPUs (Intel Xeon).", "Our DFT code, r²SCAN single point with electric field gradients on a coarser k-mesh as a check (12 atoms, 392 k-points): 46 s on 4 vCPUs (Intel Xeon).", "Our DFT code, r²SCAN single point (12 atoms, 392 k-points): 44 s on 4 vCPUs (AMD EPYC).", "Together these used 11 vCPU-minutes."]}}